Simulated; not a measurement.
{"material": "amorphous Ta₅₂Ba₁₉Ti₁₇Zr₁₂ oxide", "nominal_atomic_percent": {"Ba": 6.19, "O": 67.43, "Ta": 16.94, "Ti": 5.54, "Zr": 3.91}, "how_its_cells_were_made": "The learned potential PET-MAD-S 1.6 cooled 6 melts of about 100 atoms (starting temperature 3900 to 4400 K) at 85 to 97 K/ps, with its pressure corrected to DFT's, to 45% of their starting temperature, and then to 300 K in a few ps. VASP, in r²SCAN+rVV10 without spin, then relaxed each glass's atoms and volume at 0 K. Springs kept the hot anions from pairing. So fast a quench leaves more disorder than a real glass has, and the composition may really crystallise or unmix.", "cell": "Number 2 of 6. One cell's values scatter about the glass's.", "atoms_in_the_cell": {"Ba": 6, "O": 69, "Ta": 18, "Ti": 5, "Zr": 4}, "structure": {"method": "A learned potential's quench, last relaxed in r²SCAN+rVV10 by our DFT code.", "cubic_cell_side_angstrom": 11.338, "positions_angstrom": {"Ba": [[6.27, 11.01, 8.05], [9.52, 1.88, 2.55], [0.84, 2.35, 7.23], [10.95, 9.09, 0.97], [2.65, 8.41, 4.63], [6.17, 8.45, 0.92]], "O": [[5.03, 10.75, 5.53], [1.59, 4.38, 2.91], [0.07, 9.13, 4.84], [1.07, 3.78, 10.81], [2.15, 7.24, 9.89], [6.34, 6.33, 3.39], [2.32, 6.79, 7.16], [0.51, 6.53, 4.59], [0.29, 8.59, 7.75], [2.08, 10.76, 5.67], [4.47, 10.76, 0.3], [3.19, 1.86, 4.98], [3.64, 6.94, 2.35], [1.34, 6.27, 1.0], [8.57, 6.34, 4.49], [6.55, 10.86, 1.85], [9.94, 7.53, 2.85], [10.78, 1.5, 10.06], [0.71, 2.38, 1.55], [7.28, 10.76, 10.59], [6.42, 3.3, 4.85], [7.48, 6.01, 0.85], [2.58, 8.92, 0.82], [9.9, 6.94, 6.68], [4.04, 6.02, 5.01], [0.7, 1.74, 4.16], [7.36, 3.82, 10.53], [4.21, 3.75, 3.43], [8.12, 1.45, 6.49], [6.56, 7.71, 6.37], [8.23, 7.62, 8.69], [6.4, 2.09, 1.17], [3.2, 1.36, 1.81], [4.95, 5.88, 7.62], [5.75, 2.68, 7.67], [8.58, 8.31, 11.33], [9.97, 3.21, 8.16], [6.31, 8.87, 3.69], [9.22, 5.16, 9.33], [8.68, 8.88, 5.01], [9.97, 5.95, 0.69], [4.54, 6.45, 11.28], [9.85, 3.39, 0.31], [1.45, 0.02, 0.26], [10.58, 7.36, 9.7], [4.06, 10.21, 2.95], [10.4, 4.53, 2.98], [2.49, 1.88, 9.79], [0.31, 5.37, 8.13], [10.07, 11.06, 3.8], [3.18, 3.79, 7.83], [9.55, 0.07, 0.74], [7.75, 3.8, 2.74], [10.55, 4.24, 5.79], [1.94, 4.38, 5.57], [3.75, 0.95, 7.66], [1.45, 10.55, 2.88], [10.13, 10.01, 9.72], [6.73, 6.27, 9.92], [5.41, 1.33, 3.44], [8.75, 9.98, 7.4], [4.65, 3.89, 10.16], [8.24, 1.56, 9.66], [7.94, 4.66, 7.0], [5.3, 1.29, 9.95], [10.88, 0.28, 6.17], [5.44, 8.59, 8.81], [7.52, 0.03, 4.39], [5.4, 4.56, 1.6]], "Ta": [[5.93, 4.9, 11.09], [9.87, 5.09, 7.36], [0.48, 11.19, 4.5], [6.28, 7.16, 8.19], [4.62, 5.67, 3.23], [6.01, 3.0, 2.85], [7.13, 3.03, 6.51], [6.05, 0.47, 0.2], [5.89, 10.79, 3.68], [4.11, 2.45, 8.96], [9.15, 3.2, 9.94], [2.81, 7.14, 0.32], [10.23, 7.68, 4.71], [3.29, 5.33, 6.71], [1.0, 1.84, 11.05], [8.73, 6.62, 10.67], [9.84, 8.73, 8.37], [2.9, 10.83, 1.52]], "Ti": [[0.49, 4.77, 4.45], [3.57, 0.44, 5.93], [9.19, 0.1, 10.42], [7.23, 7.67, 4.72], [0.89, 7.03, 8.59]], "Zr": [[9.02, 11.0, 5.65], [2.39, 2.53, 3.22], [0.24, 4.54, 1.13], [8.73, 5.63, 2.52]]}}, "density": {"method": "The volume that VASP's r²SCAN+rVV10 gave after the learned potential's quench.", "known_error": "It was 4% from the measured density (root mean square) in 45 oxide glasses and dense films.", "g_per_cm3": 6.6}, "thermal_conductivity": {"method": "Calculated by the harmonic theory of Allen and Feldman, in r²SCAN+rVV10 without spin, by our plane-wave PAW DFT code. That relaxed the cell's atoms again at its volume, to 0.003 eV/Å, and found its force constants by perturbation theory, at 500 eV and Γ. They were interpolated to 4×4×4 wavevectors, with the long-ranged forces of the Born charges. A mode's diffusivity sums its couplings to the others by the heat flux, and we gave that sum's delta function a Gaussian's standard deviation of 1 meV, which is four spacings of the lower half of the modes. The modes have Bose–Einstein statistics, and the structure is frozen at every temperature. Anharmonicity, the long free paths of sound waves, any electrons' heat and a film's interfaces are left out.", "known_error": "It usually reads low, and it failed its check on films. For about 55 bulk oxide glasses at room temperature, it gave a median 0.8 of the measured value, and 0.65 to 1.1 for eight in ten. About a quarter of those were measured as diffusivities, which we multiplied by our own heat capacities. For 19 oxide and nitride films the median was 0.8 too, but that range was 0.5 to 1.6, and it predicted the changes between one laboratory's films no better than assuming none. In–Zn and In–Ga–Zn oxides read 0.45 to 0.75, and no oxide of Hf or Zr could be checked. Other temperatures are nearly unchecked, and the cold values can be much lower still, as Si₃N₄'s was at 100 K.", "at_300_k_w_per_m_k": 0.714, "along_x_y_and_z_at_300_k_w_per_m_k": [0.733, 0.645, 0.764], "by_temperature_w_per_m_k": {"100 K": 0.375, "150 K": 0.507, "200 K": 0.6, "250 K": 0.666, "300 K": 0.714, "400 K": 0.775, "500 K": 0.81, "600 K": 0.832}}, "dielectric_response": {"method": "Perturbation theory in r²SCAN+rVV10 by our DFT code, on a shifted 2×2×2 mesh, with the ions' part from the harmonic modes at Γ. One soft mode can dominate that part in a cell.", "known_error": "These weren't themselves checked against measurements. In 356 oxide cells both constants were a median 2% above those of a method in VASP, whose static constant erred by about 25% against measured oxides. That one was 1.6 to 1.8 times too high for five of nine films with much La or Zr, and only 0.4 to 0.6 of the four highest measured constants, those of Nb₂O₅, SrTa₂O₆, LaLuO₃ and a bismuth borate.", "electronic_dielectric_constant": 4.24, "static_dielectric_constant": 19.9, "mean_born_charges_e": {"Ba": 2.83, "O": -2.51, "Ta": 6.19, "Ti": 4.7, "Zr": 5.3}}, "run_times": ["r²SCAN+rVV10 relaxation, perturbation theory with a field and Allen–Feldman sums in our DFT code (102 atoms): 634 s on 16 vCPUs (AMD EPYC)."]}